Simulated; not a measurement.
{"formula": "AgIO3", "space_group": "Pbca", "property": "the band gap in the modified Becke–Johnson potential, a semilocal stand-in for a hybrid", "method": {"name": "the mBJ potential, starting from the crystal as relaxed in r²SCAN+rVV10", "program": "VASP 6.6.1", "run_in": "mBJ", "in_general": "Tran and Blaha's potential (2009) is made for gaps. It is self-consistent on the ground state's structure and magnetic order, without spin–orbit coupling. In our tests against measured gaps, it erred by 0.2 eV without bias for 29 common s–p semiconductors, where r²SCAN was 0.55 too low. mBJ averaged 0.7 too low for wide-gap insulators, 0.4 for empty d shells and 1.3 for copper(I). Open d shells can be far off. VASP gives the potential and its levels, and our own scripts find the band edges.", "caveats": ["The authors of mBJ fitted its two parameters to the measured band gaps of 23 solids, and this crystal may have been among them."]}, "structure": {"cell": {"a": 5.367, "b": 7.411, "c": 15.127}, "sites": [["Ag", "8c", 0.2399, 0.1543, 0.2109], ["I", "8c", 0.2243, 0.5969, 0.9189], ["O", "8c", 0.0133, 0.7099, 0.4137], ["O", "8c", 0.0164, 0.5778, 0.0878], ["O", "8c", 0.1719, 0.0968, 0.8037]], "relaxed_in": "r²SCAN+rVV10", "starting_structure": "a calculated one from the Materials Project"}, "values": {"band_gap_in_mBJ_in_eV": 3.44, "excess_of_the_least_direct_gap_over_the_band_gap_in_mBJ_in_eV": 0.02}, "notes_on_the_results": {"notes": ["Band gap in mBJ, by VASP, on the structure that r²SCAN+rVV10 gave: 3.44 eV, indirect, from a point near k = (0, 0.27, 0) to Γ. At their nearest, the two edges' k-points lie 0.23 Å⁻¹ apart. The least direct gap is 3.46 eV, at Γ. Here k is in the reciprocal axes of the conventional cell.", "The potential's strength c, which follows from the cell's mean of |∇ρ|/ρ, is 1.41. Becke and Johnson's own potential has c = 1.", "Band gap in r²SCAN+rVV10 itself, by our DFT code in the ground state: 2.68 eV, indirect, from a point near k = (0, 0.27, 0) to Γ."]}, "run_times": {"this_calculation": ["VASP, mBJ ground state and band-edge search (40 atoms, 18 k-points): 25 min on 16 vCPUs (AMD EPYC)."]}}